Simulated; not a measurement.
{"formula": "TiVSb", "space_group": "I4/mmm", "property": "magnetic ordering temperature, exchange couplings and magnons", "method": {"name": "r²SCAN linear response, with a classical Monte Carlo", "program": "The DFT code and UppASD 6.0.2"}, "notes": ["The spins are turned slightly, with all the electrons free to relax, and the energy is mapped on E = −Σ J e·e over pairs of unit vectors, so a positive J favours parallel spins.", "The response is on a k-mesh of 1,125 points, with 72 empty bands and a smearing of 0.1 eV.", "The Curie–Weiss temperature is much rougher than an ordering temperature, and can have the wrong sign where couplings compete.", "A coupling's neighbours are the number of such pairs that an atom of its first site has, on average.", "The values leave out spin–orbit coupling."], "caution": "Some of these results are doubtful; see the notes after them.", "structure": {"cell": {"a": 3.942, "c": 13.819}, "sites": [["Ti", "4e", 0, 0, 0.1572], ["V", "4c", 0, 0.5, 0], ["Sb", "4e", 0, 0, 0.3596]], "relaxed_in": "r²SCAN", "starting_structure": "a calculated one from the Alexandria database"}, "values": {"neel_temperature_K": 303, "mean_field_temperature_K": 559, "curie_weiss_temperature_K": -259, "model_keeps_the_order": true, "magnon_bandwidth_meV": 371, "fastest_magnon_speed_km_per_s": 60, "slowest_magnon_speed_km_per_s": 43, "mean_spins_within_spheres_μB": {"V": 1.0}, "chief_couplings": [{"pair": "V–V", "distance_Å": 2.79, "neighbours": 4, "spins": "opposed", "J_meV": -31.7}, {"pair": "V–V", "distance_Å": 3.94, "neighbours": 2, "spins": "parallel", "J_meV": 11.5}, {"pair": "V–V", "distance_Å": 3.94, "neighbours": 2, "spins": "parallel", "J_meV": -1.2}, {"pair": "V–V", "distance_Å": 5.58, "neighbours": 4, "spins": "parallel", "J_meV": 4.3}, {"pair": "V–V", "distance_Å": 6.23, "neighbours": 8, "spins": "opposed", "J_meV": 2.8}, {"pair": "V–V", "distance_Å": 7.45, "neighbours": 8, "spins": "parallel", "J_meV": 1.3}, {"pair": "V–V", "distance_Å": 7.88, "neighbours": 2, "spins": "parallel", "J_meV": -2.2}, {"pair": "V–V", "distance_Å": 7.88, "neighbours": 2, "spins": "parallel", "J_meV": 0.4}]}, "ground_state": {"method": "r²SCAN", "program": "dft", "energy_above_hull_meV_per_atom": 15, "magnetic_order": "antiferromagnetic"}, "notes_on_the_results": {"notes": ["With all its spins parallel, the crystal lies 14 meV per spin above this order in r²SCAN, which is far less than in the model. So its spins don't follow the model, and none of these values can be relied on.", "In this calculation it is a metal.", "All of one atom's couplings add up to: V +145 meV. In such a sum each counts as positive where it favours this order. The model fades them out between 7 and 14 Å, and each sum is of the faded ones, though the chief couplings are given whole. In the model, parallel spins lie 106 meV per spin above this order, with the structure held.", "In the model this order is stable against every small turn, so no spiral, canting or other order lies lower.", "Moments this small change their size as they turn, which the model leaves out, so the temperatures may be wrong by a factor of two or more.", "The magnons are from linear spin-wave theory without anisotropy. The higher magnons would be broadened by the electrons' spin flips. The model holds these small moments at a fixed size, so its magnons may be far off.", "The remaining notes are on the crystal's structure and ground state.", "Only some starts reach its moments, and DFT often gives such a metal moments that the real one lacks, so this one's may not be real."]}, "run_times": {"this_property": ["r²SCAN single point (6 atoms, 147 k-points, spin-polarised, light settings): 8 s on 4 vCPUs (Intel Xeon).", "r²SCAN single point with exchange couplings (6 atoms, 1,125 k-points, spin-polarised): 25 min on 16 vCPUs (AMD EPYC).", "UppASD, classical Heisenberg Monte Carlo temperature scan with the model's ground state and spin waves (2 spins and 204 couplings per cell, supercells of some thousands of spins): 33 s on 16 vCPUs (AMD EPYC).", "Together these used 6.9 vCPU-hours."]}}